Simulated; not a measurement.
{"formula": "Ga4SnSb2Se", "space_group": "I-42m", "property": "Pockels effect", "method": {"name": "r²SCAN perturbation theory for χ⁽²⁾, the Raman tensors and the Born charges, and r²SCAN+rVV10 finite displacements for the vibrations at Γ, in a clamped cell at 0 K and at low optical frequency", "program": "The DFT code, with our own scripts for combining those by Veithen, Gonze and Ghosez's formula", "known_error": "The error of these figures isn't known, since our tests against measurement counted no such run."}, "notes": ["If spin–orbit coupling, which this response leaves out, makes the real gap narrower than r²SCAN's is without it, the electrons' response is probably larger, and if it closes or inverts the gap these values don't hold.", "The remaining notes are on the crystal's structure and ground state.", "The ground state's two gaps alone don't show whether spin–orbit coupling has inverted the bands.", "With spin–orbit coupling a gap in r²SCAN+rVV10 is usually too narrow, unless the bands are inverted, so it needn't be nearer the real one than the gap without."], "caution": "Some of these results are doubtful; see the notes after them.", "values": {"largest_r_pm_per_V": null, "largest_n3r_pm_per_V": null, "largest_n3r_over_the_permittivity_along_the_field_pm_per_V": null}, "structure": {"cell": {"a": 6.032, "c": 12.081}, "sites": [["Ga", "8i", 0.2473, 0.2473, 0.3778], ["Sn", "2a", 0, 0, 0], ["Sb", "4d", 0, 0.5, 0.25], ["Se", "2b", 0, 0, 0.5]], "relaxed_in": "r²SCAN+rVV10", "starting_structure": "a calculated one from the Alexandria database"}, "ground_state": {"method": "r²SCAN+rVV10", "program": "dft", "energy_above_hull_meV_per_atom": 47, "magnetic_order": "none"}, "notes_on_the_results": {"notes": ["This run failed a check, so its figures are only in these notes, as calculated, and aren't given as values. In r²SCAN+rVV10 the least direct gap is only 0.35 eV, under our limit of 0.7 eV, below which a response of third order depends strongly on the gap, and may not be converged.", "The electrons' response keeps r²SCAN's own gap, which is about 0.4 eV on its k-mesh, though a mesh can miss the band edges. The cell is clamped, as above its acoustic resonances, so the part that a piezoelectric strain adds is left out.", "r in pm/V, with its electrons' and its ions' parts in brackets, and x, y and z along a, b and c: r₆₃ = −6.22 (−7.09, +0.86), r₄₁ = −5.69 (−6.71, +1.02), and symmetry gives the rest.", "The largest coefficient for any polarisation of the light and direction of the field is 6.80 pm/V, for light polarised at θ = 58° from z and φ = 45° from x, and a field at θ = 49° from z and φ = 45° from x. The clamped permittivity along that field is 18.2.", "Of that coefficient, taken as positive, the electrons give +7.90 pm/V and the ions −1.10. The ions' largest parts come from the vibrations at 232 cm⁻¹ (−0.55 pm/V, with its kinetic energy 61% on Ga, 24% on Sn and 15% on Sb), 237 cm⁻¹ (−0.34 pm/V, with 65% on Ga, 24% on Sn and 10% on Sb) and 219 cm⁻¹ (−0.16 pm/V, with 59% on Ga and 34% on Sb).", "The electrons' refractive index n at low frequency is 3.898 for light polarised across c and 4.007 along it. A field E changes the refractive index n by −n³rE/2.", "The product n³r reaches 413 pm/V, for about the same light and field as r.", "The ratio of n³r to the clamped permittivity along the field reaches 22.9 pm/V, for about the same light and field as n³r.", "The remaining notes are on the crystal's structure and ground state.", "In r²SCAN+rVV10, a gap as narrow as this crystal's is often half the real one, or less."]}, "run_times": {"this_property": ["r²SCAN DFPT Raman tensors and χ⁽²⁾ with their ground state (8 atoms, 4×4×4 k-mesh, 9×9×9 k-mesh for the density and further k-points of its own for the field's response): 35 min on 16 vCPUs (AMD EPYC).", "r²SCAN+rVV10 finite-difference Γ-point phonons with their ground state (8 atoms, 200 k-points): 2.8 min on 4 vCPUs (Intel Xeon 6975P-C).", "r²SCAN DFPT permittivity and Born charges with their ground state (8 atoms, 200 k-points, further k-points of its own for the field's response): 15 min on 4 vCPUs (AMD EPYC 7R43).", "Together these used 11 vCPU-hours."]}}